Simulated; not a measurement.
{"formula": "LaLuO3", "space_group": "R-3", "property": "Seebeck coefficient against doping and temperature", "of": {"carriers": "holes"}, "method": {"name": "Boltzmann equation at a constant relaxation time, on HSE06's bands with spin–orbit coupling, as our own script fitted them to its levels and r²SCAN's", "program": "The DFT code and BoltzTraP2 26.3.1", "known_error": "In our only tests with gaps over 1 eV in r²SCAN, on three oxides and TiCoSb, whose gaps reach 2.2 eV, it fell short of all 14 measured coefficients, typically by a third."}, "notes": ["BoltzTraP2 interpolated the bands from 220 k-points that symmetry leaves distinct, and misses further points near the edges by about 3 meV.", "Each mass is that of one parabolic band with as many holes and the same conductivity or Seebeck coefficient.", "The values without an axis are for grains of all orientations side by side.", "While one sign of carrier conducts, the coefficient depends on how the relaxation time changes with energy, and not on its length. The second set of values has scattering in proportion to the density of states, which in doped crystals missed measurements by more, nearly always falling short, and sometimes had the wrong sign.", "Doping only moves the Fermi level in the static crystal's bands, which is crude at 10²¹ per cm³. Phonon drag and polarons are left out, and whether the crystal can be so doped or so heated isn't calculated.", "The remaining notes are on the crystal's structure and ground state.", "The gap in r²SCAN is typically 20 to 30% too narrow, by our tests."], "caution": "Some of these results are doubtful; see the notes after them.", "structure": {"cell": {"a": 5.89, "c": 15.474}, "sites": [["La", "6c", 0, 0, 0.1321], ["Lu", "6c", 0, 0, 0.3516], ["O", "18f", 0.0273, 0.3038, 0.2538]], "relaxed_in": "r²SCAN", "starting_structure": "a calculated one from the Open Quantum Materials Database"}, "values": {"net_doping_per_cm3": [1e+18, 1e+19, 1e+20, 1e+21], "seebeck_coefficient_microvolt_per_K": {"300 K": [700, 502, 306, 130], "600 K": [776, 577, 380, 185], "900 K": [813, 614, 416, 219]}, "seebeck_coefficient_with_scattering_by_density_of_states_microvolt_per_K": {"300 K": [638, 440, 246, 80], "600 K": [728, 529, 332, 144], "900 K": [774, 575, 377, 182]}, "seebeck_coefficient_by_axis_microvolt_per_K": {"a": {"300 K": [703, 505, 309, 132], "600 K": [778, 579, 381, 186], "900 K": [813, 614, 416, 218]}, "c": {"300 K": [689, 491, 296, 120], "600 K": [768, 570, 372, 179], "900 K": [813, 614, 416, 221]}}, "conductivity_over_relaxation_time_1e18_per_ohm_m_s": {"300 K": [0.017, 0.17, 1.7, 15], "600 K": [0.012, 0.12, 1.2, 11], "900 K": [0.0093, 0.093, 0.92, 8.6]}, "conductivity_over_relaxation_time_by_axis_1e18_per_ohm_m_s": {"a": {"300 K": [0.02, 0.2, 2.0, 18], "600 K": [0.015, 0.15, 1.5, 14], "900 K": [0.011, 0.11, 1.1, 10]}, "c": {"300 K": [0.011, 0.1, 1.0, 8.4], "600 K": [0.0072, 0.071, 0.71, 6.3], "900 K": [0.0053, 0.053, 0.52, 4.8]}}, "fermi_level_below_the_valence_band_top_eV": {"300 K": [-0.15, -0.09, -0.03, 0.05], "600 K": [-0.36, -0.24, -0.12, 0.01], "900 K": [-0.59, -0.41, -0.23, -0.04]}, "conductivity_mass_in_electron_masses": {"300 K": [1.7, 1.7, 1.7, 1.9], "600 K": [2.3, 2.3, 2.3, 2.5], "900 K": [3.0, 3.0, 3.0, 3.3]}, "seebeck_mass_in_electron_masses": {"300 K": [5.0, 5.0, 5.0, 5.0], "600 K": [4.5, 4.5, 4.4, 4.2], "900 K": [3.9, 3.9, 3.9, 3.8]}, "highest_power_factor_over_relaxation_time_1e10_W_per_m_K2_s": {"300 K": 25, "600 K": 38, "900 K": 41}, "doping_at_that_power_factor_per_cm3": {"300 K": 7e+20, "600 K": 1e+21, "900 K": 1e+21}, "seebeck_coefficient_at_that_power_factor_microvolt_per_K": {"300 K": 156, "600 K": 185, "900 K": 219}, "gap_of_these_bands_eV": 5.35}, "ground_state": {"method": "r²SCAN", "program": "dft", "energy_above_hull_meV_per_atom": 74, "magnetic_order": "none"}, "notes_on_the_results": {"notes": ["The bands are r²SCAN's, corrected by a fit to HSE06's own levels at 50 k-points. Near the edges the fit misses a point that is left out of it by about 12 meV, on average.", "The bands have a gap of 5.35 eV, against a gap of 4.22 eV in r²SCAN with spin–orbit coupling. HSE06 places f bands only roughly, so these results would be unreliable if the narrow f bands of La lay near a band edge, which this calculation doesn't tell.", "Within 0.3 eV of their top, the valence bands have maxima at a point near k = (0.04, 0.46, 0.5) (6 valleys), at the zone-boundary point k = (0, 0.5, 1) (3 valleys, 0.21 eV lower), at a point near k = (0.18, 0.24, 0.15) (6 valleys, 0.29 eV lower) and at a point near k = (0.29, 0.08, 0.85) (6 valleys, 0.30 eV lower). Here k is in the reciprocal axes of the conventional cell. Valleys with a barrier of under 15 meV between them count as one.", "The highest power factor is sought among the dopings of 10¹⁷ to 10²¹ per cm³ that give the coefficient the carriers' own sign, and leave the Fermi level within 0.5 eV of the gap. At 600 and 900 K it is still rising at one of those limits.", "The remaining notes are on the crystal's structure and ground state.", "The crystal lies 74 meV per atom above another structure of this formula, one from the Materials Project in space group Pnma."]}, "run_times": {"this_property": ["r²SCAN+SOC single point with band energies, 5 runs (10 atoms, 4×4×4 k-mesh): from 9 s (bands at 15 k-points) to 26 s (bands at 83 k-points) on 16 vCPUs (Intel Xeon), summing to 86 s.", "Gaussian-process model of a hybrid's correction to the bands, 4 runs: 1 to 3 s each on 4 vCPUs (AMD EPYC), summing to 9 s.", "HSE06+SOC single point with band energies, 3 runs (10 atoms, 3×3×3 k-mesh, light settings): from 58 s to 2.4 min (both of those: bands at 13 k-points) on 16 vCPUs, summing to 5.7 min.", "BoltzTraP2, band interpolation and Boltzmann transport (10 atoms, 10 bands, 220 irreducible k-points): 10 s on 4 vCPUs (AMD EPYC).", "BoltzTraP2, band interpolation and search for valleys (10 atoms, 10 bands, 220 irreducible k-points): 5 s on 4 vCPUs (AMD EPYC).", "Together these used 1.9 vCPU-hours."]}}